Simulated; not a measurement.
{"formula": "C22H32CuF2N4O6", "space_group": "P-1", "property": "orbital make-up of the electronic states", "method": {"name": "r²SCAN+rVV10, with Löwdin's projections of the states", "program": "our DFT code", "known_error": "In our tests on 61 crystals, our DFT code and VASP agreed within 0.05 eV on a centre and 1 point on a share nine times in ten, but another choice of orbitals often changes a share by 10 to 60% of itself, and typically moves a centre by 0.1 eV, or by 0.3 for an early metal's d and 0.7 for a metal's p."}, "notes": ["Our DFT code projects the states on free atoms' orbitals, made orthogonal by Löwdin's method, and our own script averages over energy, so counts and shares are approximate.", "A shell's centre is the mean energy of the middle 80% of its filled states, over all its element's atoms, and its marks are the means around their 10% and 90% points. Its count includes its share of the bonds, so a formally empty shell has one too.", "Energies are from the valence-band top, and states are counted down to −12 eV. A shell may have gaps between its marks, so its centre is a mean and needn't be a level. Weight in a distant band can pull a mark far out, and the centre too.", "The shares of the highest filled and the lowest empty state are means over any states that are degenerate with them. Those within 0.3 eV can differ, since a flatter band nearby can outweigh that state.", "The rest of the states lies in shells that aren't named, such as most elements' outer s, or in no orbital, as between the atoms. Most metals' empty p shells aren't projected on, so their neighbours' counts and shares take in part of that weight.", "The remaining notes are on the crystal's structure and ground state.", "r²SCAN binds monovalent Cu in oxides too weakly against divalent Cu and the metal, by about 0.1 eV for each Cu atom in our test against measurement. So it makes Cu₂O unstable against CuO and Cu, though the real one is stable.", "Without a U, the gap in r²SCAN+rVV10 of a compound with moments on an open d shell can be several times too narrow.", "r²SCAN+rVV10 can choose the wrong magnetic order, or give one to a crystal that really has none."], "caution": "Some of these results are doubtful; see the notes after them.", "structure": {"cell": {"a": 7.002, "b": 7.154, "c": 11.942, "alpha": 103.54, "beta": 100.63, "gamma": 100.42}, "sites": [["N", "2i", 0.2073, 0.1756, 0.1474], ["N", "2i", 0.1997, 0.8725, 0.9298], ["H", "2i", -0.0264, 0.7795, 0.3738], ["H", "2i", 0.0538, 0.1394, 0.2772], ["H", "2i", 0.0583, 0.5709, 0.8608], ["H", "2i", 0.1788, 0.2577, 0.871], ["H", "2i", 0.1705, 0.531, 0.0816], ["H", "2i", 0.1888, 0.3862, 0.3026], ["H", "2i", 0.1667, 0.8357, 0.2263], ["H", "2i", 0.1866, 0.6665, 0.7658], ["H", "2i", 0.289, 0.0845, 0.1774], ["H", "2i", 0.2845, 0.833, 0.9956], ["H", "2i", 0.2974, 0.9681, 0.9027], ["H", "2i", 0.3143, 0.2543, 0.5605], ["H", "2i", 0.3639, 0.5205, 0.0075], ["H", "2i", 0.4465, 0.4319, 0.1973], ["H", "2i", 0.4443, 0.2419, 0.0716], ["H", "2i", 0.4927, 0.6916, 0.5904], ["Cu", "1a", 0, 0, 0], ["C", "2i", 0.0957, 0.2545, 0.2342], ["C", "2i", 0.0932, 0.6999, 0.8282], ["C", "2i", 0.1302, 0.7761, 0.3892], ["C", "2i", 0.2265, 0.7356, 0.4895], ["C", "2i", 0.2483, 0.4298, 0.0355], ["C", "2i", 0.2399, 0.8092, 0.3072], ["C", "2i", 0.3498, 0.3235, 0.1169], ["C", "2i", 0.4247, 0.724, 0.5102], ["C", "2i", 0.4449, 0.1647, 0.7663], ["C", "2i", 0.4401, 0.7999, 0.3244], ["C", "2i", 0.4693, 0.2451, 0.5739], ["O", "2i", 0.1076, 0.2945, 0.9355], ["O", "2i", 0.2837, 0.2206, 0.7617], ["O", "2i", 0.4827, 0.9167, 0.1578], ["F", "2i", 0.1224, 0.7049, 0.5707]], "relaxed_in": "r²SCAN+rVV10", "starting_structure": "a measured one from the Crystallography Open Database"}, "values": {"filled_shells": {"N 2p": {"electrons_per_atom": 3.9, "centre_eV": -6.05, "lower_mark_eV": -9.7, "upper_mark_eV": -2.2}, "H 1s": {"electrons_per_atom": 0.6, "centre_eV": -6.57, "lower_mark_eV": -10.7, "upper_mark_eV": -3.4}, "Cu 3d": {"electrons_per_atom": 9.3, "centre_eV": -2.19, "lower_mark_eV": -4.3, "upper_mark_eV": -0.6}, "C 2p": {"electrons_per_atom": 2.7, "centre_eV": -5.93, "lower_mark_eV": -10.1, "upper_mark_eV": -2.2}, "O 2p": {"electrons_per_atom": 4.8, "centre_eV": -3.97, "lower_mark_eV": -8.2, "upper_mark_eV": -1.5}, "F 2p": {"electrons_per_atom": 5.3, "centre_eV": -6.85, "lower_mark_eV": -10.1, "upper_mark_eV": -4.1}}, "shares_within_0.3_eV_of_the_valence_band_top_percent": {"N 2p": 50, "Cu 3d": 32, "H 1s": 5, "C 2p": 3, "O 2p": 2, "the rest": 8}, "shares_within_0.3_eV_of_the_conduction_band_bottom_percent": {"Cu 3d": 56, "N 2p": 32, "H 1s": 3, "C 2p": 2, "the rest": 8}, "shares_of_the_highest_filled_state_percent": {"N 2p": 50, "Cu 3d": 32, "H 1s": 4, "C 2p": 4, "O 2p": 2, "the rest": 8}, "shares_of_the_lowest_empty_state_percent": {"Cu 3d": 56, "N 2p": 31, "H 1s": 3, "C 2p": 2, "the rest": 7}, "other_spins_edge_below_the_valence_band_top_eV": 0.34, "other_spins_edge_above_the_conduction_band_bottom_eV": 1.01, "top_and_bottom_have_opposite_spins": true}, "ground_state": {"method": "r²SCAN+rVV10", "program": "our DFT code", "energy_above_hull_meV_per_atom": 185, "magnetic_order": "ferromagnetic", "kind_of_order_is_decided_in_this_method": false}, "notes_on_the_results": {"notes": ["What a shell has below the lowest energy that is counted, as in the 2s bands of N, O and F, is left out, so its count can be short. That limit may run through a band here, so the marks and centres of H 1s, C 2p and F 2p may depend on it.", "The remaining notes are on the crystal's structure and ground state.", "Its volume ends 6% smaller than in the measured structure from which it began. The calculation leaves out thermal and zero-point expansion.", "The magnetic order is undecided, since the lowest states are too close to rank with confidence. The spins lie 7.0 Å or more apart and hardly couple, so they would be paramagnetic at all but the lowest temperatures."]}, "run_times": {"this_property": ["Our DFT code, r²SCAN+rVV10 single point with density of states (67 atoms, 48 k-points, 360-point k-mesh for the density of states, spin-polarised): 6.0 min on 16 vCPUs (AMD EPYC)."]}}